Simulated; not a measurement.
{"formula": "MgPd5Ag4", "space_group": "P4/mmm", "property": "plasma frequency and Fermi velocity", "method": {"name": "r²SCAN", "program": "The DFT code and BoltzTraP2 26.3.1", "known_error": "In our tests on 28 metals, its plasma frequencies missed the measured ones by 13% in the median and were mostly too high, most of all in the magnets Fe and FeSn, at 1.7 and 2.6 times the measured."}, "notes": ["BoltzTraP2 interpolated the bands from 330 irreducible k-points. The sums over the Fermi surface are at 300 K, without spin–orbit coupling. The plasma frequency is Drude's, unscreened. All electrons are taken to have one mean free path λ, which isn't calculated. Correlations that make electrons heavier are left out."], "structure": {"cell": {"a": 3.15, "c": 16.105}, "sites": [["Mg", "1a", 0, 0, 0], ["Pd", "1d", 0.5, 0.5, 0.5], ["Pd", "2h", 0.5, 0.5, 0.0934], ["Pd", "2h", 0.5, 0.5, 0.2978], ["Ag", "2g", 0, 0, 0.198], ["Ag", "2g", 0, 0, 0.3992]], "relaxed_in": "r²SCAN", "starting_structure": "a calculated one from the Alexandria database"}, "values": {"plasma_frequency_eV": 5.97, "rms_fermi_velocity_1e5_m_per_s": 10.3, "resistivity_times_mean_free_path_1e-16_ohm_m2": 14.4, "lowest_plasma_frequency_eV": 5.66, "highest_plasma_frequency_eV": 6.12, "resistivity_times_mean_free_path_along_best_axis_1e-16_ohm_m2": 13.5, "resistivity_times_mean_free_path_along_worst_axis_1e-16_ohm_m2": 16.4}, "ground_state": {"method": "r²SCAN", "program": "dft", "energy_above_hull_meV_per_atom": 35, "magnetic_order": "none"}, "notes_on_the_results": {"notes": ["The plasma frequency is 6.12 eV in the ab plane and 5.66 along c, with a root mean square of 5.97. On their own k-mesh, these sums have 0.20 states per eV and atom at the Fermi level.", "The resistivity times λ is 13.5 × 10⁻¹⁶ Ω m² in the ab plane and 16.4 along c, with a harmonic mean of 14.4."]}, "run_times": {"this_property": ["r²SCAN single point with band energies (10 atoms, 324 k-points, bands at 63 k-points): 14 s on 4 vCPUs (AMD EPYC).", "r²SCAN single point with band energies, 4 runs (10 atoms, 324 k-points): from 11 s (bands at 144 k-points) to 16 s (bands at 320 k-points) on 16 vCPUs (AMD EPYC), summing to 54 s.", "BoltzTraP2, band interpolation and Boltzmann transport, 3 runs (10 atoms, 9 bands): from 13 s (144 irreducible k-points) to 14 s (330 irreducible k-points) on 4 vCPUs (AMD EPYC), summing to 41 s.", "Together these used 18 vCPU-minutes."]}}